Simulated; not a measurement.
{"formula": "Ca2ZnSi2O7", "space_group": "P-42_1m", "property": "the electronic and static permittivities, Born charges and optical vibrations at Γ", "method": {"name": "the dielectric response, starting from the crystal as relaxed in LDA", "program": "our DFT code", "run_in": "LDA", "as_run": ["Our DFT code calculated the response to a field and the vibrations at Γ by perturbation theory in LDA, for the relaxed crystal."], "by_quantity": ["birefringence: LDA, of the electrons alone, at long wavelengths; in size", "refractive index: LDA, of the electrons alone, at long wavelengths"], "in_general": "Perturbation theory gives the electronic permittivity and, except in most magnets, the Born charges. Where it can't take the ground state's functional, another stands in. Harmonic vibrations give the ions' part. Against measurements, r²SCAN's electronic permittivity was typically 5% off (HSE06's 2%), at worst 31% high or 66% low, and the top frequency 3%. Across 120 crystals, r²SCAN's static permittivity was typically 4% off below 20, and 21% above. Our DFT code gives the electrons' response and force constants. A repeat uses VASP. Our own scripts take slopes where runs give only forces or Berry phases, impose symmetry and sum rules, find the modes, and apply Gonze and Lee's formulas."}, "notes": ["Our DFT code calculated the response to a field and the vibrations at Γ by perturbation theory in LDA, for the relaxed crystal."], "structure": {"cell": {"a": 7.7, "c": 4.907}, "sites": [["Ca", "4e", 0.1667, 0.6667, 0.4957], ["Zn", "2a", 0, 0, 0], ["Si", "4e", 0.3581, 0.8581, 0.0653], ["O", "2c", 0, 0.5, 0.8131], ["O", "4e", 0.359, 0.859, 0.7403], ["O", "8f", 0.0829, 0.183, 0.776]], "relaxed_in": "LDA", "starting_structure": "a measured one from the Crystallography Open Database"}, "values": {"electronic_permittivity": 3.12, "static_permittivity": 11.0, "refractive_index": 1.766, "birefringence": 0.009, "lowest_optical_vibration_at_Γ_in_cm⁻¹": 43, "highest_vibration_at_Γ_without_the_longitudinal_shift_in_cm⁻¹": 1026, "highest_vibration_at_Γ_with_the_longitudinal_shift_in_cm⁻¹": 1086}, "notes_on_the_results": {"notes": ["Electronic permittivity ε∞, with the ions held: 3.13 in the plane of a and b and 3.10 along c, with a mean of 3.12. Well below the gap and above the vibrations, the mean gives a refractive index of 1.766, and the birefringence is 0.009, with the lower index for a field along c.", "Born charges in e, as means over directions: Ca +2.45 (principal values +2.20, +2.38 and +2.76), Zn +1.97 (principal values +1.63, +2.13 and +2.13), Si +2.88, O1 −1.94 (principal values −2.84, −1.58 and −1.39), O2 −1.76 (principal values −2.19, −1.63 and −1.45), O3 −1.79 (principal values −2.17, −1.70 and −1.50).", "Static permittivity, with the ions free and the cell held: 12.8 in the plane of a and b and 7.49 along c, with a mean of 11.0. Of the 7.92 that the ions add to the mean, 3.83 comes from the vibration at 126 cm⁻¹ (kinetic energy 42% Ca, 30% O and 19% Zn) and 0.66 from that at 163 cm⁻¹ (82% Ca). The polar vibrations' mean frequency, weighted by what each adds and taken over inverse squares, is 159 cm⁻¹.", "Optical vibrations at Γ, without the longitudinal shift, run from 43 to 1026 cm⁻¹, and number 69. The lowest one's kinetic energy is 49% O and 47% Ca, and the highest one's 72% O and 28% Si. With the field that a long polar wave brings, the highest frequency in any direction is 1086 cm⁻¹, and that vibration's kinetic energy is 52% O and 48% Si."]}, "run_times": {"this_calculation": ["Our DFT code, LDA DFPT Γ-point phonons, permittivity and Born charges with their ground state (24 atoms, 45 k-points, further k-points of its own for the field's response): 43 s on 16 vCPUs (AMD EPYC)."]}}